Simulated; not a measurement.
{"formula": "RbAuBr3", "space_group": "C2/m", "property": "Seebeck coefficient against doping and temperature", "of": {"carriers": "holes"}, "method": {"name": "Boltzmann equation at a constant relaxation time, on r²SCAN's bands with spin–orbit coupling and without rVV10", "program": "The DFT code and BoltzTraP2 26.3.1", "known_error": "In our tests on 18 doped crystals with gaps under 1 eV in r²SCAN, it missed 76 measured coefficients by 24 μV/K in the median, and nine in ten by under 100."}, "notes": ["BoltzTraP2 interpolated the bands from 715 k-points that symmetry leaves distinct, and misses further points near the edges by about 1 meV.", "The undoped values hang on the gap, and the coefficient above all on the assumption that electrons and holes have the same relaxation time. At 300 K they hold only for a perfect crystal, since a real one's defects can outnumber so few carriers.", "Each mass is that of one parabolic band with as many holes and the same conductivity or Seebeck coefficient. Those are of the holes alone, and count the undoped crystal's own among them.", "While one sign of carrier conducts, the coefficient depends on how the relaxation time changes with energy, and not on its length. The second set of values has scattering in proportion to the density of states, which in doped crystals missed measurements by more, nearly always falling short, and sometimes had the wrong sign.", "The highest power factor is sought among the dopings of 10¹⁷ to 10²¹ per cm³ that give the coefficient the carriers' own sign, and leave the Fermi level within 0.5 eV of the gap.", "Doping only moves the Fermi level in the static crystal's bands, which is crude at 10²¹ per cm³. Phonon drag and polarons are left out, and whether the crystal can be so doped or so heated isn't calculated."], "caution": "Some of these results are doubtful; see the notes after them.", "structure": {"cell": {"a": 12.751, "b": 7.342, "c": 8.022, "beta": 120.32}, "sites": [["Rb", "4i", 0.2656, 0, 0.7676], ["Au", "2a", 0, 0, 0], ["Au", "2d", 0, 0.5, 0.5], ["Br", "4i", 0.279, 0, 0.3467], ["Br", "8j", 0.0308, 0.2382, 0.8082]], "relaxed_in": "r²SCAN+rVV10", "starting_structure": "a measured one from the Crystallography Open Database"}, "values": {"net_doping_per_cm3": [1e+18, 1e+19, 1e+20, 1e+21], "seebeck_coefficient_microvolt_per_K": {"300 K": [483, 293, 138, 35], "600 K": [41, 369, 219, 64], "900 K": [-62, 76, 250, 86]}, "seebeck_coefficient_with_scattering_by_density_of_states_microvolt_per_K": {"300 K": [389, 200, 62, 19], "600 K": [-147, 249, 134, 31], "900 K": [-199, -122, 154, 48]}, "seebeck_coefficient_by_axis_microvolt_per_K": {"best conducting": {"300 K": [464, 273, 121, 36], "600 K": [-96, 366, 203, 67], "900 K": [-134, -7, 243, 88]}, "second": {"300 K": [521, 330, 160, 31], "600 K": [185, 367, 236, 61], "900 K": [23, 155, 254, 83]}, "third": {"300 K": [482, 291, 140, 40], "600 K": [534, 407, 226, 64], "900 K": [441, 410, 267, 82]}}, "conductivity_over_relaxation_time_1e18_per_ohm_m_s": {"300 K": [0.087, 0.86, 7.9, 49], "600 K": [0.27, 0.74, 6.6, 45], "900 K": [1.6, 1.6, 5.6, 39]}, "conductivity_over_relaxation_time_by_axis_1e18_per_ohm_m_s": {"best conducting": {"300 K": [0.16, 1.6, 12, 74], "600 K": [0.45, 1.1, 9.7, 66], "900 K": [2.9, 2.6, 7.8, 58]}, "second": {"300 K": [0.082, 0.84, 9.5, 62], "600 K": [0.32, 0.93, 8.7, 57], "900 K": [1.7, 1.9, 7.8, 51]}, "third": {"300 K": [0.018, 0.18, 1.6, 12], "600 K": [0.031, 0.15, 1.4, 11], "900 K": [0.13, 0.21, 1.2, 9.0]}}, "undoped_seebeck_coefficient_microvolt_per_K": {"300 K": -208, "600 K": -107, "900 K": -77}, "undoped_seebeck_coefficient_with_scattering_by_density_of_states_microvolt_per_K": {"300 K": -232, "600 K": -250, "900 K": -205}, "undoped_seebeck_coefficient_by_axis_microvolt_per_K": {"best conducting": {"300 K": -494, "600 K": -224, "900 K": -146}, "second": {"300 K": 145, "600 K": 42, "900 K": 6}, "third": {"300 K": 854, "600 K": 562, "900 K": 445}}, "undoped_conductivity_over_relaxation_time_1e18_per_ohm_m_s": {"300 K": 0.0025, "600 K": 0.28, "900 K": 1.6}, "undoped_conductivity_over_relaxation_time_by_axis_1e18_per_ohm_m_s": {"best conducting": {"300 K": 0.0043, "600 K": 0.51, "900 K": 3.0}, "second": {"300 K": 0.0029, "600 K": 0.3, "900 K": 1.7}, "third": {"300 K": 0.0002, "600 K": 0.022, "900 K": 0.13}}, "undoped_carriers_of_each_sign_per_cm3": {"300 K": 1e+16, "600 K": 1.4e+18, "900 K": 9.7e+18}, "fermi_level_below_the_valence_band_top_eV": {"300 K": [-0.07, -0.01, 0.08, 0.25], "600 K": [-0.19, -0.1, 0.03, 0.24], "900 K": [-0.22, -0.18, -0.03, 0.22]}, "conductivity_mass_in_electron_masses": {"300 K": [0.32, 0.33, 0.36, 0.57], "600 K": [0.4, 0.4, 0.43, 0.63], "900 K": [0.49, 0.5, 0.52, 0.72]}, "seebeck_mass_in_electron_masses": {"300 K": [0.93, 0.96, 1.2, 1.2], "600 K": [1.2, 1.2, 1.2, 1.1], "900 K": [1.2, 1.2, 1.2, 1.0]}, "highest_power_factor_over_relaxation_time_1e10_W_per_m_K2_s": {"300 K": 15, "600 K": 36, "900 K": 47}, "doping_at_that_power_factor_per_cm3": {"300 K": 2e+20, "600 K": 2e+20, "900 K": 3e+20}, "seebeck_coefficient_at_that_power_factor_microvolt_per_K": {"300 K": 116, "600 K": 156, "900 K": 172}, "gap_of_these_bands_eV": 0.39}, "ground_state": {"method": "r²SCAN+rVV10", "program": "dft", "energy_above_hull_meV_per_atom": 0, "magnetic_order": "none"}, "notes_on_the_results": {"notes": ["The undoped crystal's own electrons and holes change the coefficient by 10 μV/K or more up to 10¹⁹ per cm³ at 600 K and up to 10²⁰ at 900 K, and the second set's often at heavier doping and lower temperature too. Those values, of which some even have their sign reversed, hang on the gap, and on giving electrons and holes the same relaxation time. r²SCAN usually makes a gap too narrow. HSE06 gives these bands a gap of 0.76 eV.", "The bands have a gap of 0.39 eV, against a gap of 0.43 eV without spin–orbit coupling.", "Within 0.3 eV of their top, the valence bands have maxima at a point near k = (0.5, 0, −0.42) (2 valleys) and at a point near k = (0.01, 0.4, 0) (2 valleys, 0.06 eV lower). Here k is in the reciprocal axes of the conventional cell. Valleys with a barrier of under 15 meV between them count as one.", "The values without an axis are for grains of all orientations side by side. In so low a symmetry the axes are the conductivity's principal ones, which are found anew at each doping and temperature. It can conduct under 5% as well along the third as it does at best, so the coefficient there is of little use, and a few carriers of the other sign can set it.", "The remaining notes are on the crystal's structure and ground state.", "In r²SCAN+rVV10, a gap as narrow as this crystal's is often half the real one, or less."]}, "run_times": {"this_property": ["r²SCAN single point, 2 runs (10 atoms): 6 s (3×3×3 k-mesh) and 13 s (120 k-points) on 4 vCPUs (AMD EPYC).", "r²SCAN single point with band energies (10 atoms, 72 k-points, bands at 115 k-points): 12 s on 16 vCPUs (AMD EPYC).", "r²SCAN single point with band energies, 2 runs (10 atoms, 72 k-points): 10 s (bands at 11 k-points) and 12 s (bands at 20 k-points) on 4 vCPUs (AMD EPYC).", "r²SCAN+SOC single point with band energies, 4 runs (10 atoms, 60 k-points): from 13 s (bands at 37 k-points) to 63 s (bands at 266 k-points) on 16 vCPUs, summing to 2.8 min.", "BoltzTraP2, band interpolation and Boltzmann transport (10 atoms, 6 bands, 715 irreducible k-points): 23 s on 4 vCPUs (AMD EPYC).", "BoltzTraP2, band interpolation and search for valleys (10 atoms, 6 bands, 715 irreducible k-points): 18 s on 4 vCPUs (AMD EPYC).", "Together these used 53 vCPU-minutes."]}}